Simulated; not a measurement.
{"formula": "DyAs", "space_group": "Fm-3m", "property": "relaxed structure and ground state", "method": {"name": "optB86b-vdW", "program": "VASP 6.6.1", "in_general": "The crystal is relaxed with density functional theory in VASP, a plane-wave PAW code, using optB86b-vdW, a nonlocal van der Waals functional, with spin. DFT starts from a learned potential's guess (PET-MAD or PET-OMat) where that lies near the starting structure, and from the starting structure too where the guess goes far. A few collinear magnetic orders are tried wherever a moment survives, and the relaxation keeps the starting symmetry unless such an order lowers it. All this is at 0 K, for perfectly ordered crystals, without zero-point energy, spin–orbit coupling or a Hubbard U. VASP gives the energies, forces and stresses, and our own optimiser moves the atoms and the cell, with the stress corrected for the finite cutoff.", "caveats": ["Holding 4f in the core can leave false steps in formation energy against La and Lu, which keep it in the valence. We haven't measured them in optB86b-vdW. A frozen 4f shell overstates the lanthanides' contraction. In our r²SCAN tests against measured cells, insulators' volumes were typically 2% too large with Pr or Nd and 1 to 2% too small with Dy to Tm, against 0.5% too large with Y, La or Lu.", "Our PAW files hold the 4f electrons of Dy in the core, as those of a trivalent ion, so its 4f moments and levels are left out unless a method treats that shell by name."]}, "notes": ["Dy is calculated as trivalent, with its 4f electrons held in the core, so their moment and levels are left out.", "Holding 4f in the core can leave false steps in formation energy against La and Lu, which keep it in the valence. We haven't measured them in optB86b-vdW. A frozen 4f shell overstates the lanthanides' contraction. In our r²SCAN tests against measured cells, insulators' volumes were typically 2% too large with Pr or Nd and 1 to 2% too small with Dy to Tm, against 0.5% too large with Y, La or Lu."], "structure": {"cell": {"a": 5.769}, "sites": [["Dy", "4a", 0, 0, 0], ["As", "4b", 0.5, 0.5, 0.5]], "relaxed_in": "optB86b-vdW", "starting_structure": "a measured one from the Crystallography Open Database", "before_relaxation": {"space_group": "Fm-3m", "cell": {"a": 5.78}, "sites": [["Dy", "4a", 0, 0, 0], ["As", "4b", 0.5, 0.5, 0.5]]}}, "values": {"volume_Å3_per_atom": 24.0, "density_g_per_cm3": 8.21, "formation_energy_eV_per_atom": -1.602, "band_gap_eV": 0.0, "magnetic_order_without_4f_moments": "none"}, "measured": ["Measured at an unlisted temperature: a = 5.780 Å (Wyckoff, Crystal Structures, volume 1, 1963; COD 9008623). The relaxed volume is 0.6% smaller."], "notes_on_the_results": {"notes": ["Relaxed DyAs: space group Fm-3m, 2 atoms in the primitive cell, 24.00 Å³ per atom, 8.21 g/cm³", "Neighbours: Dy has 6 As at 2.88 Å [DyAs₆ octahedron]. As has 6 Dy at 2.88 Å.", "Formation energy: −1.602 eV per atom, from hcp Dy (space group P6_3/mmc) and grey As (space group R-3m).", "Magnetism: no moments. No lower state came from starting with parallel spins. Dy's 4f moment is left out, since its 4f electrons are held in the core.", "Band gap (optB86b-vdW): none, so it is a metal. Its electrons could fill whole bands, but these overlap the next by at least 1.04 eV. The density of states at the Fermi level, averaged over about 0.1 eV, is 0.11 per eV per atom."]}, "run_times": {"this_calculation": ["VASP, optB86b-vdW single point, 3 runs (2 atoms, light settings): from 9 s (5×5×5 k-mesh, spin-polarised) to 18 s (1,024 k-points, spin-polarised) on 16 vCPUs, summing to 36 s.", "The learned potential PET-OMat, finite-difference Hessian to precondition DFT's relaxation, 2 runs (2 atoms): 9 to 14 s each on 4 vCPUs (Intel Xeon).", "VASP, optB86b-vdW relaxation, 2 runs (2 atoms, 3 steps): 36 s (1,024 k-points) and 59 s (13×13×13 k-mesh) on 16 vCPUs (AMD EPYC).", "VASP, optB86b-vdW single point with band energies (2 atoms, 1,024 k-points, bands at 96 k-points): 20 s on 16 vCPUs (AMD EPYC).", "Together these used 42 vCPU-minutes."]}}